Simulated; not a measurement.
{"formula": "TiIr3Zn2", "space_group": "Cmmm", "property": "Mössbauer parameters", "of": {"nucleus": "193Ir"}, "method": {"name": "r²SCAN", "program": "dft", "known_error": "These runs use's own PAW data, which differ from the ground state's."}, "notes": ["Spin–orbit coupling is left out, which can move the gradients at and beside Ir. In our tests it moved some heavy elements' by next to nothing, and Bi's in Bi₂Se₃ by over half."], "caution": "Some of these results are doubtful; see the notes after them.", "structure": {"cell": {"a": 4.293, "b": 12.876, "c": 6.026}, "sites": [["Ti", "4i", 0, 0.1622, 0], ["Ir", "4k", 0, 0, 0.2549], ["Ir", "8n", 0, 0.3323, 0.2495], ["Zn", "2b", 0.5, 0, 0], ["Zn", "2c", 0.5, 0, 0.5], ["Zn", "4j", 0, 0.1682, 0.5]], "relaxed_in": "r²SCAN", "starting_structure": "a calculated one from the Alexandria database"}, "values": {"sites": {"Ir1": {"isomer_shift_mm_per_s": -0.51, "quadrupole_splitting_mm_per_s": 0.71, "Vzz_1e21_V_per_m2": 4.53, "asymmetry": 0.36, "Vzz_axis": "along b"}, "Ir2": {"isomer_shift_mm_per_s": -0.2, "quadrupole_splitting_mm_per_s": -0.73, "Vzz_1e21_V_per_m2": -4.57, "asymmetry": 0.48, "Vzz_axis": "at 28° to its shortest bond (to Zn)"}}, "mean_isomer_shift_mm_per_s": -0.31}, "ground_state": {"method": "r²SCAN", "program": "dft", "energy_above_hull_meV_per_atom": 7, "magnetic_order": "none"}, "notes_on_the_results": {"notes": ["The parameters are for atoms at rest. Velocities are for the γ ray of 73 keV. The splitting has the sign of eQVzz, for the ground level's tabulated quadrupole moment Q of +751 mb (Stone, IAEA, INDC(NDS)-0833, 2021). A site's number counts its element's sites in the structure's order.", "At Ir2, a coarser mesh of k-points changes the quadrupole splitting by 0.10 mm/s.", "By Löwdin's projections in the DFT code, Ir1's d orbitals hold 8.30 electrons, and dxy + dx²−y² − (dxz + dyz)/2 − dz² is +0.09, with z along the axis of Vzz; Ir2's d orbitals hold 8.25 electrons, and dxy + dx²−y² − (dxz + dyz)/2 − dz² is −0.05, with z along the axis of Vzz. These counts move charge from anions to cations, so they compare only between sites with like neighbours, and to about 0.03 electron. A positive imbalance makes Vzz more positive, but uneven p orbitals, which aren't counted, often outweigh it.", "The isomer shift is against Ir metal, from the density at the nucleus by a straight line that is fitted to the measured shifts of 7 sites. So few sites make the known error itself unsure, and five of them are complex ions, which we calculated in salts of our own choice."]}, "run_times": {"this_property": ["r²SCAN single point with electric field gradients (12 atoms, 1,050 k-points): 31 s on 4 vCPUs (AMD EPYC).", "r²SCAN single point with electric field gradients on a coarser k-mesh as a check (12 atoms, 540 k-points): 59 s on 4 vCPUs (Intel Xeon).", "r²SCAN single point (12 atoms, 540 k-points): 55 s on 4 vCPUs (AMD EPYC).", "Together these used 9.7 vCPU-minutes."]}}